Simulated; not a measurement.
{"formula": "CdZn3Se4", "space_group": "P-43m", "property": "point defect", "of": {"defect": "N on Se's site"}, "method": {"name": "r²SCAN supercell at one k-point, searched from several starting structures in PBEsol, corrected for its size, and set against HSE06's band edges", "program": "VASP 6.6.1, with our DFT code for the band edges and the permittivity, and pydefect 0.10.1 for the correction", "known_error": "Twenty-four acceptors' levels were 0.26 eV from measured ones on average, and mostly too deep; formation energies were 0.5 eV off for Schottky and Frenkel pairs, nearly all in halides, and a like calculation of neutral oxygen vacancies was 0.8 eV off."}, "notes": ["N₂ is taken as no richer than at 1000 K and 1 bar, and all else is at 0 K.", "Only the nearest neighbours are listed, so longer bonds may be left out.", "The remaining notes are on the crystal's structure and ground state.", "The gap in r²SCAN is typically 20 to 30% too narrow, by our tests."], "caution": "Some of these results are doubtful; see the notes after them.", "values": {"host_band_gap_eV": 2.1, "stable_charges": [0, -1], "transition_levels": [{"charges": "0/-1", "above_valence_band_eV": 0.11, "below_conduction_band_eV": 1.99, "kind": "shallow acceptor"}], "formation_energy_with_fermi_level_at_valence_band_top_eV": {"+1": 3.91, "0": 3.15, "-1": 3.26}, "formation_energy_with_fermi_level_in_mid_gap_eV": 2.21, "growth_for_these_energies": {"favours_the_defect": "most", "chemical_potentials_from_elements_at_0_K_eV": {"N": -1.03, "Se": -1.53}, "in_equilibrium_with": ["the phases into which the crystal would decompose, in its place", "elemental Cd", "N₂ gas at 1000 K and 1 bar", "solid CdSe from the Materials Project"]}}, "structure": {"cell": {"a": 5.783}, "sites": [["Cd", "1a", 0, 0, 0], ["Zn", "3c", 0, 0.5, 0.5], ["Se", "4e", 0.2615, 0.2615, 0.2615]], "relaxed_in": "r²SCAN", "starting_structure": "a calculated one from the Materials Project"}, "ground_state": {"method": "r²SCAN", "program": "our DFT code", "energy_above_hull_meV_per_atom": 14, "magnetic_order": "none"}, "notes_on_the_results": {"notes": ["Charges from +3 to −1 were calculated, in a supercell of 48 atoms whose images lie 10.0 Å apart. There, at one mean-value k-point, away from Γ, VASP relaxed 19 defect structures with PBEsol, and then, with r²SCAN, the best at each charge that the defect held. A relaxation stops, often at its first step in the second functional, once it is predicted to gain under 4 meV more in the first or 8 meV in the second, and that gain is counted. One that runs out of steps may have up to 50 meV left. The size correction (after Kumagai and Oba) uses a static permittivity of 9.7.", "Aligned by the mean electrostatic potential, HSE06's valence-band top lies 0.32 eV below r²SCAN's, and its conduction-band bottom 0.21 eV above r²SCAN's, whose gap is 1.57 eV with the supercell's settings. Unless it is said below, a deep level stays put while those edges move, so its depth changes by that edge's shift.", "The level (0/−1) is shallow: no deeper state of its hole was found by a search that began in PBEsol, and a hydrogen-like model with a calculated band mass of 0.79 free-electron masses binds it by roughly 0.11 eV. No positive state was found to be stable in the gap (though the crossing (+1/−1) lies only 0.32 eV inside the valence band).", "At a charge of −1, it has 3 Zn at 1.96 Å and 1 Cd at 2.20 Å, where Se had 3 Zn at 2.47 Å and 1 Cd at 2.62 Å.", "At a charge of +1 it or the atoms near it can rearrange, but the best such structure that was found misses being stable by 0.76 eV where it comes nearest: it has 3 Zn at 2.02 to 2.05 Å and 1 Se at 2.03 Å, where Se had 3 Zn at 2.47 Å and 1 Cd at 2.62 Å (of which 1 Cd is now 4.13 Å away), and lies 1.1 Å off the site, and one Se atom has moved 0.9 Å towards the defect's site.", "These energies put the crystal 14 meV per atom above its competing phases of other formulas, which is within the functional's error, so it is taken as level with them, which narrows the chemical potentials' range or fixes them.", "These numbers aren't settled, and are only for information. With the Fermi level at the valence-band top, the formation energy came out at 4.22 eV at a charge of +2.", "With the Fermi level at the valence-band top, the formation energy is 4.14 eV at a charge of +3. By these runs that charge is never stable, and in a larger cell the defect may not keep it.", "The remaining notes are on the crystal's structure and ground state.", "Learned potentials relaxed some other structures of this formula and put them higher, and DFT didn't calculate them, so one may still be lower."]}, "run_times": {"this_property": ["Our DFT code, r²SCAN single point (8 atoms, 54 k-points): 6 s on 4 vCPUs (Intel Xeon).", "Our DFT code, HSE06 single point (8 atoms, 54 k-points): 16 s on 16 vCPUs (Intel Xeon).", "Our DFT code, r²SCAN single point with band energies (8 atoms, 5×5×5 k-mesh, bands at 4 k-points): 6 s on 4 vCPUs (Intel Xeon).", "Our DFT code, r²SCAN DFPT Γ-point phonons, permittivity and Born charges with their ground state (8 atoms, 5×5×5 k-mesh, 7×7×7 k-mesh for the density and further k-points of its own for the field's response): 54 s on 16 vCPUs (Intel Xeon).", "pydefect, finite-size charge corrections, 29 runs: 2 to 4 s each on 4 vCPUs (AMD EPYC), summing to 68 s.", "Its runs, timed or not, include those on the perfect crystal, and any on an element, but not those behind its hull of competing phases."]}}